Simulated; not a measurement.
{"material": "P4/mmm FePd(001) on Fm-3m Co₂FeSi(100)", "family": "joints between two conductors", "design": {"substrate": "Co2FeSi", "film": "FePd", "fit": 1}, "method": "One abrupt interface between two stoichiometric slabs in vacuum, at 0 K, with the film strained to the substrate. Indices are on the axes of each space group's standard setting. Each crystal was relaxed beforehand in r²SCAN+rVV10 in VASP. The learned potential PET-MAD ranked its faces and endings, and with D3 chose the arrangement, and but for magnetic metals and some other magnets set the film's thinning and inner displacements and each slab's far face, which DFT holds as they are. r²SCAN+rVV10 in our DFT code (PAW, 480 eV, dipole correction) relaxed up to 6 Å on each side of the interface, and the same atoms of each slab alone, for up to three pairs of endings. The values are those of the pair with the highest work of separation less the cost of its two cuts, which is the potential's less what the bare slabs gain in DFT. The potential has no spin, so for each of a magnet's other endings its best pair was relaxed in the same way, however far behind it ranked there. They're ranked against single points of the first search's leading pair on that build, whose relaxed bare substrate or film they use where they share it. In that ranking the cuts' costs are from the bare slabs' DFT energies. Any lead of under 0.4 J/m² then counts as a tie, as does one against a further pair that rests on the cost of a slab whose two faces are unlike.", "check_against_measurements": {"summary": "The works were compared with published values for 30 pairs. The 6 pairs of solid elements, whose values rest on estimated surface energies, were 0.27 J/m² off (root mean square), but the 24 of a metal on a carbide, nitride or boride, mostly measured as liquid drops and then raised by 28% (the median by which the solid metals' calculated surface energies exceed their liquids' measured surface tensions), were 1.3 J/m² too high on average, and their differences hardly beat predicting none (1.15 against 1.26 J/m²). The work functions of 41 faces, nearly all of elements, were 0.31 eV off, and 0.11 eV too low on average. Works between other compounds, and the distance, are unchecked. About a fifth of the library was added after this comparison: most of its magnets, ordered alloys and semimetals, every crystal of over 24 atoms, and those with Pr, Nd or a noble gas.", "properties": {"work of separation": {"bar": "missed, with an error in a change of 1.18 J/m², against a bar of 0.45 and 1.44 for predicting no change", "least_change_taken_as_resolved": "1.45 J/m²"}, "contact potential": {"bar": "missed, with an error in a change of 0.41 eV, against a bar of 0.30 and 0.82 for predicting no change", "least_change_taken_as_resolved": "0.45 eV"}}}, "warnings": ["r²SCAN often makes a magnetic metal's moments too large, as it may Co₂FeSi's.", "r²SCAN often makes a magnetic metal's moments too large, as it may FePd's.", "Only one relative direction of the two magnets' spins was tried, with their net moments parallel.", "Nothing tests how far the two crystals would react in time, or whether this interface could be grown. Other faces, endings or oxygen contents can give very different values."], "caution": "Some of these results are doubtful; see the notes after them.", "substrate": {"formula": "Co2FeSi", "space_group": "Fm-3m", "lattice_lengths_A": [5.587, 5.587, 5.587], "face": "(100)", "cells_in_the_ending": 1, "outer_planes_before_relaxing": "Co₂, FeSi at 1.4 Å, Co₂ at 2.8 Å", "on_the_relaxed_bare_face": "each element's outermost atom lies at a depth of 0.0 Å for Co, 1.2 Å for Si and 1.2 Å for Fe", "bare_work_function_eV": 4.27}, "film": {"formula": "FePd", "space_group": "P4/mmm", "lattice_lengths_A": [2.7, 2.7, 3.721], "face": "(001)", "cells_in_the_ending": 1, "outer_planes_before_relaxing": "Fe, Pd at 1.9 Å", "on_the_relaxed_bare_face": "each element's outermost atom lies at a depth of 0.0 Å for Fe and 1.8 Å for Pd", "note": "The lattice lengths are the unstrained crystal's, and the bare levels the strained film's.", "bare_work_function_eV": 4.34}, "fit": "2 cells of FePd(001) on 1 of Co₂FeSi(100), with [1-10] along [011], in 15.6 Å² and 36 atoms; the film is strained by +3.5% and +3.5% in the plane and −3.8% along its normal", "values": {"work_of_separation_J_per_m2": 6.47, "shortest_distance_across_A": 2.44, "contact_potential_eV": 0.07}, "standard_errors": {}, "definitions": {"work_of_separation_J_per_m2": "The energy to part the interface into two relaxed slabs, with the film still strained.", "shortest_distance_across_A": "The shortest distance between an atom of the substrate and one of the film.", "contact_potential_eV": "The film's work function less the substrate's, on the bare faces that join."}, "search": ["the learned potential PET-MAD, with D3's dispersion, relaxed 32 placings of 4 pairs of endings, and has a work of separation of 6.49 J/m² for this one", "Co₂FeSi ends, before relaxing and in one cell of its face, in Co₂, FeSi at 1.4 Å, Co₂ at 2.8 Å", "FePd ends, before relaxing and in one cell of its face, in Fe, Pd at 1.9 Å", "the potential has no spin, and was given Ni in place of Co and Cr in place of Fe", "in the search, magnetic Co₂FeSi kept its bulk's structure throughout", "in the search, magnetic FePd kept its bulk's structure throughout"], "other_endings": ["in the same functional, on the earlier build, with Co₂FeSi ending in FeSi, Co₂ at 1.4 Å, FeSi at 2.8 Å, which ranks 1.07 J/m² behind: contact potential +0.18 eV and work of separation 5.59 J/m², with a bare work function of 4.18 eV for Co₂FeSi and Fe–Fe nearest across (its joined cell's furthest atom, of Si, moved 0.06 Å)", "in the same DFT with Co₂FeSi ending in FeSi, Co₂ at 1.4 Å, FeSi at 2.8 Å and FePd ending in Pd, Fe at 1.9 Å, which ranks 2.33 J/m² behind: contact potential +0.50 eV and work of separation 4.25 J/m², with a bare work function of 4.18 eV for Co₂FeSi, a bare work function of 4.68 eV for FePd and Pd–Si nearest across (its joined cell's furthest atom, of Pd, moved 0.08 Å)"], "bonding": "shortest distance across 2.44 Å (Fe–Co, the film's atom first); contacts within 1.17 times their covalent radii and 0.7 Å of both atoms' shortest: Fe–Co 51.3 per nm² at 2.44–2.46 Å, Fe–Si 6.4 per nm² at 2.84 Å, Fe–Fe 6.4 per nm² at 2.84 Å", "magnetism": ["bulk Co₂FeSi is ferromagnetic, with 1.5 µB on Co and 3.1 µB on Fe and 6.0 µB for each formula unit, which came lowest from 10 collinear starts in VASP's r²SCAN before it was relaxed, by 186 meV for each magnetic atom; longer and non-collinear orders weren't tried, and the real crystal's may differ", "in our DFT code, by Hirshfeld's partition and not in VASP's spheres, its magnetic atoms nearest the interface have 1.7 µB on Co, against 1.6 µB on Co at the bare face; inside the slab they have 3.0 µB on Fe and 1.5 µB on Co", "bulk FePd is ferromagnetic, with 3.2 µB on Fe and 3.5 µB for each formula unit, which came lowest from 6 collinear starts in VASP's r²SCAN before it was relaxed, by 87 meV for each magnetic atom; longer and non-collinear orders weren't tried, and the real crystal's may differ", "in our DFT code, by Hirshfeld's partition and not in VASP's spheres, its magnetic atoms nearest the interface have 3.1 to 3.2 µB on Fe, against 3.3 µB on Fe at the bare face; inside the slab they have 3.2 µB on Fe", "with spins started as in the bulk, the joined cell has 58.9 µB, and its parts 57.9"], "moments_of_the_structures_atoms_bohr_magnetons": [3.32, 0.07, 1.51, 1.51, 2.97, -0.01, 1.48, 1.48, 3.0, -0.01, 1.47, 1.47, 2.98, -0.01, 1.43, 1.43, 2.93, -0.03, 1.66, 1.66, 0.36, 3.31, 0.35, 3.25, 0.34, 3.25, 0.35, 3.15, 0.36, 3.31, 0.35, 3.22, 0.34, 3.25, 0.35, 3.11], "structure": {"cell_A": [[3.951, 0.0, 0.0], [0.0, 3.951, 0.0], [0.0, 0.0, 40.32]], "symbols": "Fe Si Co Co Fe Si Co Co Fe Si Co Co Fe Si Co Co Fe Si Co Co Pd Fe Pd Fe Pd Fe Pd Fe Pd Fe Pd Fe Pd Fe Pd Fe", "substrate_atoms": 20, "positions_from_the_learned_potential_A": [[1.98, 1.98, 6.88], [0.0, 0.0, 6.88], [3.95, 1.98, 8.28], [1.98, -0.0, 8.28], [0.0, 0.0, 9.67], [1.98, 1.98, 9.67], [1.98, -0.0, 11.07], [-0.0, 1.98, 11.07], [1.98, 1.98, 12.47], [0.0, 0.0, 12.47], [-0.0, 1.98, 13.86], [1.98, -0.0, 13.86], [0.0, 0.0, 15.26], [1.98, 1.98, 15.26], [1.98, -0.0, 16.66], [-0.0, 1.98, 16.66], [1.98, 1.98, 18.06], [0.0, 0.0, 18.06], [-0.0, 1.98, 19.45], [1.98, -0.0, 19.45], [1.96, 3.95, 33.44], [1.96, 1.97, 31.65], [1.96, 3.95, 29.86], [1.96, 1.97, 28.07], [1.96, 3.95, 26.28], [1.96, 1.97, 24.49], [1.96, 3.95, 22.7], [1.96, 1.97, 20.91], [3.94, 1.97, 33.44], [3.94, 3.95, 31.65], [3.94, 1.97, 29.86], [3.94, 3.95, 28.07], [3.94, 1.97, 26.28], [3.94, 3.95, 24.49], [3.94, 1.97, 22.7], [3.94, 3.95, 20.91]], "relaxed_positions_A": [[1.98, 1.98, 6.88], [0.0, 0.0, 6.88], [3.95, 1.98, 8.28], [1.98, 0.0, 8.28], [0.0, 0.0, 9.67], [1.98, 1.98, 9.67], [1.98, 0.0, 11.07], [0.0, 1.98, 11.07], [1.98, 1.98, 12.47], [0.0, 0.0, 12.47], [0.0, 1.98, 13.86], [1.98, 0.0, 13.86], [-0.0, -0.0, 15.26], [1.98, 1.98, 15.27], [1.97, -0.0, 16.64], [-0.0, 1.98, 16.64], [1.97, 1.98, 18.05], [-0.0, -0.0, 18.04], [-0.0, 1.98, 19.44], [1.98, -0.0, 19.44], [1.97, 3.95, 33.4], [1.97, 1.97, 31.61], [1.97, 3.95, 29.82], [1.97, 1.97, 28.03], [1.97, 3.95, 26.24], [1.97, 1.97, 24.46], [1.97, 3.95, 22.64], [1.97, 1.98, 20.89], [3.95, 1.97, 33.4], [3.95, 3.95, 31.61], [3.95, 1.97, 29.82], [3.95, 3.95, 28.03], [3.95, 1.97, 26.24], [3.95, 3.95, 24.46], [3.95, 1.98, 22.64], [3.95, 3.95, 20.88]], "largest_force_eV_per_A": 0.028}, "notes_on_the_results": {"warnings": ["The comparison with measurements was made on an earlier build than this pair's runs, and wasn't repeated on theirs."]}, "run_times": ["structure search with the learned potential PET-MAD and D3 (36 atoms): 59 s on 16 vCPUs (AMD EPYC).", "r²SCAN+rVV10 relaxation of a slab in our DFT code, 3 runs (16 to 36 atoms): 38 to 326 s each on 16 vCPUs (Intel Xeon).", "r²SCAN+rVV10 single point of a slab in our DFT code, 3 runs (16 to 36 atoms): 41 to 551 s each on 16 vCPUs (AMD EPYC, Intel Xeon).", "r²SCAN+rVV10 single point of a slab, with spin, in our DFT code, 3 runs (36 atoms): 165 to 299 s each on 16 vCPUs (AMD EPYC, Intel Xeon).", "r²SCAN+rVV10 single point of a slab, with spin, in our DFT code, 4 runs (16 to 20 atoms): 32 to 409 s each on 8 vCPUs (AMD EPYC, Intel Xeon).", "r²SCAN+rVV10 relaxation of a slab in our DFT code, 4 runs (16 to 36 atoms): 172 to 948 s each on 8 vCPUs (AMD EPYC, Intel Xeon).", "energies of bare slabs, with their faces cut and relaxed, in the learned potential PET-MAD with D3, 2 runs (16 to 20 atoms): 14 to 19 s each on 4 vCPUs (AMD EPYC, Intel Xeon)."]}